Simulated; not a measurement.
{"formula": "CsRbCoI4", "space_group": "P2_1/m", "property": "electric field gradients and quadrupole couplings", "method": {"name": "r²SCAN+U+rVV10 (U = 2.3 eV on Co)", "program": "dft", "known_error": "In our tests on 74 crystals, none a known magnet or with a U, 83 quadrupole couplings lay typically 10% from the measured ones, but small ones can be far off, and in four salts with nearly degenerate d orbitals Fe's Mössbauer splittings were mostly 1.6 to 3 times too large."}, "notes": ["The gradients are for atoms at rest. Vzz is the tensor's principal value of largest size. A coupling is the size of eQVzz/h, for the isotope's tabulated quadrupole moment Q (Stone, IAEA, INDC(NDS)-0833, 2021). A site's number counts its element's sites in the structure's order.", "Spin–orbit coupling is left out, which can move the gradients at and beside I. In our tests it moved some heavy elements' by next to nothing, and Bi's in Bi₂Se₃ by over half.", "The gradients are those of the magnetic state, whose order, uneven filling of the orbitals or slight distortion can give a site a gradient or an asymmetry that the structure's symmetry forbids. Where it makes a site's atoms differ, the largest is given. An NQR line leaves out the hyperfine field of that order, which would split it.", "The remaining notes are on the crystal's structure and ground state.", "In our tests on five chlorides and bromides, the gap in r²SCAN with a U was up to 1.5 eV too narrow.", "With spin–orbit coupling a gap in r²SCAN+U+rVV10 is usually too narrow, so it needn't be nearer the real one than the gap without.", "r²SCAN+U+rVV10 can choose the wrong magnetic order, or give one to a crystal that really has none."], "caution": "Some of these results are doubtful; see the notes after them.", "structure": {"cell": {"a": 7.403, "b": 8.094, "c": 10.864, "beta": 111.21}, "sites": [["Cs", "2e", 0.1846, 0.25, 0.4071], ["Rb", "2e", 0.3046, 0.25, 0.9659], ["Co", "2e", 0.6796, 0.25, 0.7851], ["I", "2e", 0.8604, 0.25, 0.0422], ["I", "2e", 0.9046, 0.25, 0.649], ["I", "4f", 0.4564, -0.0082, 0.725]], "relaxed_in": "r²SCAN+U+rVV10 (U = 2.3 eV on Co)", "starting_structure": "a calculated one from the Alexandria database"}, "values": {"sites": {"Cs": {"Vzz_1e21_V_per_m2": 2.27, "asymmetry": 0.42, "isotope": "133Cs", "quadrupole_coupling_size_MHz": 0.188, "highest_NQR_line_MHz": 0.04}, "Rb": {"Vzz_1e21_V_per_m2": -2.02, "asymmetry": 0.97, "isotope": "87Rb", "quadrupole_coupling_size_MHz": 6.52, "highest_NQR_line_MHz": 3.74}, "Co": {"Vzz_1e21_V_per_m2": -0.61, "asymmetry": 0.26, "isotope": "59Co", "quadrupole_coupling_size_MHz": 6.22, "highest_NQR_line_MHz": 1.32}, "I1": {"Vzz_1e21_V_per_m2": 24.9, "asymmetry": 0.11, "Vzz_axis": "towards a neighbouring Co", "isotope": "127I", "quadrupole_coupling_size_MHz": 414, "highest_NQR_line_MHz": 124}, "I2": {"Vzz_1e21_V_per_m2": 26.8, "asymmetry": 0.16, "Vzz_axis": "towards a neighbouring Co", "isotope": "127I", "quadrupole_coupling_size_MHz": 447, "highest_NQR_line_MHz": 133}, "I3": {"Vzz_1e21_V_per_m2": 23.9, "asymmetry": 0.1, "Vzz_axis": "towards a neighbouring Co", "isotope": "127I", "quadrupole_coupling_size_MHz": 398, "highest_NQR_line_MHz": 119}}}, "ground_state": {"method": "r²SCAN+U+rVV10", "program": "dft", "energy_above_hull_meV_per_atom": 0, "magnetic_order": "antiferromagnetic"}, "notes_on_the_results": {"notes": ["By Löwdin's projections, I1's p orbital along the axis of Vzz holds 1.73 electrons, and the two across it 1.92 each on average; I2's p orbital along the axis of Vzz holds 1.72 electrons, and the two across it 1.89 each on average; I3's p orbital along the axis of Vzz holds 1.74 electrons, and the two across it 1.88 each on average. These counts move charge from anions to cations, so they compare only between sites with like neighbours, and to about 0.03 electron. In our tests an imbalance of under 0.2 electron followed the gradient poorly.", "Where the asymmetry is near 1, Vzz's sign and axis say little.", "The remaining notes are on the crystal's structure and ground state.", "The electrons with a U may settle in several states, and this is the lowest that a search found in this cell.", "The ground state's band edges weren't searched for again with spin–orbit coupling, so its gap with that may be too wide."]}, "run_times": {"this_property": ["r²SCAN+U+rVV10 single point with electric field gradients (28 atoms, 36 k-points, spin-polarised): 2.9 min on 16 vCPUs (Intel Xeon).", "r²SCAN+U+rVV10 single point (28 atoms, 36 k-points, spin-polarised): 4.1 min on 16 vCPUs (Intel Xeon).", "Together these used 1.9 vCPU-hours."]}}